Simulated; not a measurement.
{"formula": "Ag3BO3", "space_group": "R-3c", "property": "electric field gradients and quadrupole couplings", "method": {"name": "r²SCAN", "program": "dft", "known_error": "In our tests on 74 crystals, 83 quadrupole couplings of various elements lay typically 10% from the measured ones, and within 25% four times in five, though small ones can be far off."}, "notes": ["The gradients are for atoms at rest. Vzz is the tensor's principal value of largest size. A coupling is the size of eQVzz/h, for the isotope's tabulated quadrupole moment Q (Stone, IAEA, INDC(NDS)-0833, 2021).", "The remaining notes are on the crystal's structure and ground state.", "r²SCAN puts Cu's and Ag's filled d levels too high, so such a compound's gap is typically 0.8 to 1.5 eV too narrow, and can close."], "structure": {"cell": {"a": 9.93, "c": 13.399}, "sites": [["Ag", "36f", 0.0025, 0.4945, 0.1232], ["B", "12c", 0, 0, 0.1252], ["O", "36f", 0.0093, 0.143, 0.1247]], "relaxed_in": "r²SCAN", "starting_structure": "a measured one from the Crystallography Open Database"}, "values": {"sites": {"Ag": {"Vzz_1e21_V_per_m2": -17.4, "asymmetry": 0.49}, "B": {"Vzz_1e21_V_per_m2": 2.62, "asymmetry": 0.0, "Vzz_axis": "along c", "isotope": "11B", "quadrupole_coupling_size_MHz": 2.57, "highest_NQR_line_MHz": 1.28}, "O": {"Vzz_1e21_V_per_m2": -7.48, "asymmetry": 0.41, "isotope": "17O", "quadrupole_coupling_size_MHz": 4.63, "highest_NQR_line_MHz": 1.35}}}, "ground_state": {"method": "r²SCAN", "program": "dft", "energy_above_hull_meV_per_atom": 0, "magnetic_order": "none"}, "notes_on_the_results": {"notes": ["By Löwdin's projections, B's p orbital along the axis of Vzz holds 0.56 electrons, and the two across it 0.64 each on average. These counts move charge from anions to cations, so they compare only between sites with like neighbours, and to about 0.03 electron. In our tests an imbalance of under 0.2 electron followed the gradient poorly."]}, "run_times": {"this_property": ["r²SCAN single point with electric field gradients (28 atoms, 108 k-points): 17 s on 4 vCPUs (AMD EPYC).", "r²SCAN single point (28 atoms, 108 k-points): 29 s on 4 vCPUs (AMD EPYC).", "Together these used 3.1 vCPU-minutes."]}}